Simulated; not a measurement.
{"formula": "W2MoS6", "space_group": "P-6m2", "property": "refractive index and optical absorption", "method": {"name": "r²SCAN+rVV10 by independent particles, moved to HSE06's gap, without excitons, local fields, phonons or spin–orbit coupling", "program": "dft", "known_error": "In our tests on 54 crystals with direct gaps over 1.2 eV, it missed the refractive index measured below the gap by 3% on average, while Abbe numbers were about a quarter too high, and absorption near the edge was often only half the measured."}, "notes": ["Local fields would lower the index and the absorption most for light polarised perpendicular to its layers. In our tests on four layered semiconductors, that index less the one within the layers was 0.2 to 0.6 too high, so a large birefringence may be half the real one, and a small one many times too small or of the wrong sign. If p, d or f levels of W form a band edge, spin–orbit coupling mixes them, which can brighten a weak or forbidden transition, though not one that parity forbids, and can shrink the spread between polarisations.", "The onsets share the error of HSE06's gap. In our tests on 150 semiconductors to which it gave 1 to 4 eV, HSE06 missed the measured gap by 0.3 eV on average, and was up to about 1 eV too narrow in ionic ones."], "caution": "Some of these results are doubtful; see the notes after them.", "structure": {"cell": {"a": 3.17, "c": 19.291}, "sites": [["W", "2g", 0, 0, 0.3231], ["Mo", "1c", "1/3", "2/3", 0], ["S", "2g", 0, 0, 0.0807], ["S", "2h", "1/3", "2/3", 0.2421], ["S", "2h", "1/3", "2/3", 0.4041]], "relaxed_in": "r²SCAN+rVV10", "starting_structure": "a calculated one from the Alexandria database"}, "values": {"refractive_index_at_long_wavelengths": 3.3, "electronic_permittivity": 10.9, "refractive_index_at_589_nm": 3.98, "refractive_index_at_589_nm_by_polarisation": {"across c": 4.4, "along c": 2.96}, "birefringence_at_long_wavelengths": 0.749, "birefringence_at_589_nm": 1.443, "abbe_number": null, "onset_of_direct_absorption_at_1_per_μm_eV": 2.14, "onset_above_band_gap_eV": 0.72, "onset_of_direct_absorption_at_10_per_μm_eV": 2.31, "direct_absorption_at_589_nm_per_μm": 0.37, "efficiency_of_an_ideal_solar_cell_0.5_μm_thick_by_direct_absorption_percent": 13.1}, "ground_state": {"method": "r²SCAN+rVV10", "program": "dft", "energy_above_hull_meV_per_atom": 8, "magnetic_order": "none"}, "notes_on_the_results": {"notes": ["Every transition is moved up by 0.32 eV, which makes the least direct gap 1.90 eV, as in HSE06. The band gap in HSE06 is 1.42 eV, and without phonons nothing is absorbed between the two.", "The transition across r²SCAN+rVV10's least direct gap, at H, is weak: its Kane energy 2|p|²/m is 0.14 eV, as a mean over polarisations (0.21 across c and 0.00 along c). The first transition at that point whose mean Kane energy is 1 eV or more lies 0.26 eV higher.", "Some polarisation reaches 1 per μm at 2.13 eV, and at 2.71 eV all of them do, a spread of 0.58 eV. By axis, it is first reached at 2.13 eV across c and 2.71 eV along c.", "Up to 9 eV, the mean ε₂, smoothed by 0.1 eV, has peaks of 16 at 3.4 eV and 12 at 5.5 eV.", "Light of 589 nm lies above the direct gap, so the index there is the real part of a complex one, which we haven't tested and which can change fast with the wavelength. The mean index rises by 0.3236 from 656 to 486 nm, for an Abbe number of 9.2, which doesn't count, since the crystal absorbs at or near those wavelengths.", "Sunlight (AM1.5G) offers 32.0 mA/cm² above the band gap of 1.42 eV, of which a film 500 nm thick on a mirror, with no reflection at its front, absorbs 13.0 by direct transitions. With only the radiative loss of a perfect absorber with that gap, a film's efficiency would be 13.1%. With so indirect a gap a real film also absorbs with a phonon's help, as silicon does, and could be far more efficient.", "Spin–orbit coupling, which is left out, narrows the least direct gap by 0.27 eV, and may move the onsets by as much. The absorption at 589 nm could then be much stronger.", "The remaining notes are on the crystal's structure and ground state.", "At its size, the gap in r²SCAN+rVV10 is typically 20 to 40% too narrow, by our tests, and can be under half the real one."]}, "run_times": {"this_property": ["HSE06 single point with band energies (9 atoms, 162 k-points, bands at 1 k-point): 30 s on 16 vCPUs (AMD EPYC).", "r²SCAN+rVV10 single point with independent-particle optics, 2 runs (9 atoms, 162 k-points): 23 s (1 k-point for the optics, 30 empty bands) and 3.4 min (49 empty bands, k·p interpolation between the k-points) on 4 vCPUs (AMD EPYC).", "Together these used 23 vCPU-minutes."]}}